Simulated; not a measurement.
{"subject": "Diffusion of one Cu adatom on Co(0001) with Ru in a quarter of its top layer", "series": ["Adatoms on Co(0001) with Ru in a quarter of its top layer, in which the adatom changes", "Cu adatoms on Co(0001), with a solute in a quarter of its top layer, in which the solute changes"], "substrate": "The cell has Co₆₀Ru₄ and one adatom, in 10.06 × 10.06 Å at 60°, and is 22.0 Å high. It was cut from the hcp crystal (a = 2.516 Å in RPBE, and r²SCAN+rVV10's c/a of 1.626), with close-packed rows along x, and its lowest 32 atoms are held. The added element's arrangement is a chosen model, p(2×2), and wasn't compared with others, such as mixed, clustered or misfitted ones. In RPBE the slab's moments of over 0.3 μB are all parallel. The clean slab was relaxed in each semilocal method, also from one random shake, which found nothing lower by over 0.02 eV. No other reconstruction was tried, whatever the real face does.", "method": {"RPBE": "Plane-wave PAW in the DFT code, with a cutoff of 420 eV (the middle of a smooth one), 3 × 3 k-points centred on Γ, Gaussian smearing of 0.15 eV extrapolated to zero, and a dipole correction. Spin is collinear, with a free moment. Each site and saddle is converged to 0.03 eV/Å on DFT's own forces, and each saddle's DFT curvature along its path is negative or nearly zero, unless a doubt says otherwise. Forces had an SCF tolerance of 1e-6 eV an atom, which is looser than the default. Each energy had the default, and the program's search for lower electronic states. In a magnetic slab that search keeps the order of the slab's moments.", "r²SCAN+rVV10": "Converged in the same way at its own lattice constant (-2.1%), with a cutoff of 510 eV. Its points began at RPBE's, and it had no search of its own for other sites or paths.", "search": "The learned potential PET-OMat-S v1.0.0, corrected to this case's 15 RPBE points, proposed the structures. From 10 unlike places it found 3 sites and traced 1 path between sites, and 5 exchanges with one surface atom, of which DFT followed the lowest if it came within about 0.6 eV of the hops. Every energy here is DFT's, but which sites a saddle joins, and the stability of each point in other directions, rest on that corrected potential. An exchange that DFT didn't follow can still end far below the adatom's lowest site.", "left_out": "The energies have no zero-point or thermal part, and no spin–orbit coupling. The cell is neutral, and the surface has no defects but those named."}, "known_errors": ["No measurement on a strained, capped, alloyed or partly covered metal was compared. Against 87 measured barriers on flat faces, mostly of metals, r²SCAN+rVV10's median error is 26% (0.08 eV), more often too high than too low, which misses our mark of 20%. Between cases that share an adatom or a substrate and differ by over 0.1 eV, it has the right order in 169 of 186 pairs, with a mean error of 47% of the mean difference. The measurements have errors too, and those of different laboratories sometimes differ severalfold. On the 67 that all three have, the median errors are 25% in r²SCAN+rVV10, 26% in PBEsol and 19% in RPBE.", "Against 26 measured adsorption energies of metal atoms, nearly all on metals, r²SCAN+rVV10's median error is 26% (0.53 eV; always guessing the measured median gives 15%), and it binds too strongly in 21. That misses our mark of 10%.", "A harder search from other starts, begun on another potential, was made for 24 random cases of this sort. It changed none of 31 barriers by over 0.03 eV, and 2 more had a value in only one of the searches. Rearranged structures are only met by chance, and it met one over 0.1 eV below the usual search's lowest in 1 of those cases. In one its lowest site was 1.6 eV (20%) higher.", "In 15 random cases on flat metals, two more layers with a finer k-mesh and more vacuum changed barriers by a mean of 0.01 eV (2% of their mean size) and at most 0.03 eV, and adsorption energies by a mean of 0.04 eV (1% or less of their mean size) and at most 0.14 eV. In 1 case the larger cell gave no barrier. In one more the two cells' lowest sites were unlike structures, 2.8 eV apart.", "In 11 random cases on flat metals, a wider cell changed barriers by a mean of 0.01 eV (3% of their mean size) and at most 0.07 eV, and adsorption energies by a mean of 0.04 eV (1% of their mean size) and at most 0.11 eV. In one more the two cells' lowest sites were unlike structures, 1.1 eV apart."], "meanings": "An adsorption energy is from the clean slab and the free atom, and is negative where the atom binds. A barrier for hopping is the highest saddle on the lowest route that was found from the adatom's lowest site to a copy of it, less that site's energy. A structure counts as rearranged, and not as a site, if an atom of the slab has left its place, or if the adatom lies over 2 Å below where it would touch the slab from above (by covalent radii).", "energies_eV": {"barrier for hopping, in the easiest direction": {"RPBE": 0.132, "r²SCAN+rVV10": 0.198}, "adsorption energy": {"RPBE": -2.596, "r²SCAN+rVV10": -3.426}}, "rates_per_second": {"about": "At 25, 100, 250 and 400 °C, for crossing one copy of that saddle from the site that its barrier counts from, by transition-state theory with no tunnelling or recrossing. Every method takes RPBE's prefactors, which treat the adatom alone, on a held slab, as a quantum harmonic oscillator. The prefactors haven't been checked against measurements, and an error of 0.1 eV in a barrier changes a rate 49-fold at 25 °C and 5.6-fold at 400 °C.", "hopping, in the easiest direction": {"prefactor": "1.6e12, 1.6e12, 1.6e12, 1.6e12 (from vibrations of 2.1, 2.2 and 5.3 THz at the site, and 2.8 and 5.4 THz across the saddle)", "note": "The barrier is under 3 kT from 250 °C in RPBE. The motion is then no longer by separate hops, and the rate is only a scale.", "RPBE": "9.4e9, 2.6e10, 8.6e10, 1.6e11", "r²SCAN+rVV10": "7.2e8, 3.4e9, 2.0e10, 5.3e10"}}, "routes_in_RPBE": {"barrier for hopping, in the easiest direction": "Routes of this height span the whole plane. On the corrected potential one of them has 2 moves, of 2.5 and 2.5 Å, and advances by (2.5, 4.4) Å."}, "sites_and_saddles_in_RPBE": {"lowest site": {"place": "an hcp hollow (above an atom of the second layer)", "nearest_neighbours_A": "3 Co at 2.43", "height_over_the_clean_slab's_outermost_atom_A": 1.82, "most_displaced_atom_of_the_slab": "Co, by 0.03 Å", "adatom's_Bader_charge_e": 0.05, "adatom's_Hirshfeld_moment_muB_along_the_top_layer's": 0.07, "change_in_the_work_function_eV": -0.42, "atoms_around_the_adatom_A": "Cu 0.00 0.00 0.00; Co -1.28 -0.74 -1.92; Co 0.00 1.48 -1.92; Co 1.29 -0.74 -1.92; Ru -2.51 1.45 -1.80; Ru 0.00 -2.90 -1.80; Ru 2.52 1.45 -1.80; Co 0.00 0.00 -3.89"}, "saddle of the hop": {"energy_over_the_lowest_site_eV": 0.132, "place": "0.2 Å from a bridge", "nearest_neighbours_A": "1 Co at 2.37, 1 Ru at 2.48", "height_over_the_clean_slab's_outermost_atom_A": 1.97, "most_displaced_atom_of_the_slab": "Co, by 0.06 Å", "adatom's_Bader_charge_e": 0.07, "adatom's_Hirshfeld_moment_muB_along_the_top_layer's": 0.08, "change_in_the_work_function_eV": -0.44, "adatom's_rough_share_of_the_motion_along_the_path": 0.98, "atoms_around_the_adatom_A": "Cu 0.00 0.00 0.00; Co -0.57 0.91 -2.11; Ru 0.73 -1.33 -1.97; Co 1.95 0.88 -2.01; Co -1.79 -1.27 -2.00; Co 0.71 3.07 -2.06; Co -3.07 0.89 -2.05; Co 3.23 -1.29 -2.06; Ru -1.81 3.07 -1.97; Co -0.54 -3.48 -2.06; Co -0.55 -0.57 -4.05"}, "other site 1": {"energy_over_the_lowest_site_eV": 0.031, "place": "0.3 Å from an hcp hollow (above an atom of the second layer)", "nearest_neighbours_A": "2 Co at 2.43, 1 Ru at 2.58", "height_over_the_clean_slab's_outermost_atom_A": 1.91, "most_displaced_atom_of_the_slab": "Ru, by 0.05 Å", "adatom's_Bader_charge_e": 0.06, "adatom's_Hirshfeld_moment_muB_along_the_top_layer's": 0.1, "change_in_the_work_function_eV": -0.42, "atoms_around_the_adatom_A": "Cu 0.00 0.00 0.00; Co 0.28 1.32 -2.02; Co -1.00 -0.90 -2.02; Ru 1.54 -0.89 -1.87; Co -2.23 1.28 -1.98; Co 2.79 1.29 -2.00; Co 0.28 -3.07 -2.00; Co 0.27 -0.16 -3.99; Ru -0.99 3.48 -1.91; Ru -3.51 -0.89 -1.91"}}, "clean_surface": {"work_function_eV": {"RPBE": 4.86, "r²SCAN+rVV10": 5.18}, "top_layer's_d_band_centre_from_the_Fermi_level_eV": {"RPBE": {"Co": -1.37, "Ru": -1.28}}, "largest_Hirshfeld_moment_of_an_atom_muB": {"RPBE": 1.8, "r²SCAN+rVV10": 1.81}}, "free_atom": {"moment_muB": {"RPBE": 1.0, "r²SCAN+rVV10": 1.0}}, "run_times": ["r²SCAN+rVV10 relaxation of a bulk metal in the DFT code (2 atoms): 14 s on 8 vCPUs (AMD EPYC).", "r²SCAN+rVV10 relaxation of a clean slab (64 atoms): 328 s on 16 vCPUs (AMD EPYC).", "RPBE relaxation of a bulk metal in the DFT code (2 atoms): 13 s on 8 vCPUs (AMD EPYC).", "RPBE relaxation of a clean slab, 2 runs (64 atoms): 83 to 429 s each on 16 vCPUs (AMD EPYC 9755).", "search for sites and paths on the learned potential PET-OMat-S v1.0.0 (65 atoms): 287 s on 8 vCPUs (AMD EPYC).", "RPBE single points that steer the search in the DFT code, 5 runs (65 atoms): 68 to 212 s each on 16 vCPUs (AMD EPYC, AMD EPYC 9755, Intel Xeon, Intel Xeon 6975P-C).", "search for sites and paths on the learned potential PET-OMat-S v1.0.0, corrected to the DFT points so far, 3 runs (65 atoms): 131 to 448 s each on 8 vCPUs (AMD EPYC).", "RPBE points that settle a minimum, and its search for lower states, in the DFT code, 2 runs (65 atoms): 300 to 395 s each on 16 vCPUs (AMD EPYC 9755, Intel Xeon).", "RPBE points that settle a saddle, and its search for lower states, in the DFT code, 2 runs (65 atoms): 201 to 529 s each on 16 vCPUs (AMD EPYC).", "RPBE single point of a clean slab, with the search for lower states, in the DFT code (64 atoms): 499 s on 16 vCPUs (Intel Xeon).", "RPBE states of a free atom in the DFT code (1 atoms): 11 s on 8 vCPUs (AMD EPYC).", "RPBE single points for the adatom's vibrations in the DFT code, 2 runs (65 atoms): 452 to 486 s each on 16 vCPUs (AMD EPYC 9755, Intel Xeon).", "r²SCAN+rVV10 single point of a clean slab, with the search for lower states, in the DFT code (64 atoms): 939 s on 16 vCPUs (AMD EPYC 9755).", "r²SCAN+rVV10 states of a free atom in the DFT code (1 atoms): 30 s on 8 vCPUs (AMD EPYC).", "r²SCAN+rVV10 points that settle a minimum, and its search for lower states, in the DFT code, 2 runs (65 atoms): 389 to 908 s each on 16 vCPUs (AMD EPYC, Intel Xeon 6975P-C).", "r²SCAN+rVV10 points that settle a saddle, and its search for lower states, in the DFT code, 2 runs (65 atoms): 294 to 2,322 s each on 16 vCPUs (AMD EPYC, Intel Xeon)."]}